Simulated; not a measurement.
{"formula": "NaSn2IBr4", "space_group": "C2/m", "property": "Bader charges", "method": {"name": "r²SCAN+rVV10, with Bader's analysis of the density", "program": "our DFT code", "known_error": "In our tests on over 100 crystals, our DFT code's and VASP's mean charges of an element differed by 0.01 e in the median, and by about 0.3 e at most, in perchlorates, where our DFT code's match a calculation with all the electrons."}, "notes": ["Sites are numbered by element in the order of the structure's list, and are given only where an element's atoms differ by 0.05 e or more.", "A Bader charge is not an oxidation state: in a salt it's usually smaller, and in an alloy it also counts how the atoms share the space.", "Our own script averages the atoms' charges, and gives any maximum of the density on a bond between two like atoms of a non-metal or metalloid to those atoms.", "The values leave out spin–orbit coupling.", "The remaining notes are on the crystal's structure and ground state.", "The gap of a halide in r²SCAN+rVV10 is typically 25 to 35% too narrow, by our tests.", "With spin–orbit coupling a gap in r²SCAN+rVV10 is usually too narrow, so it needn't be nearer the real one than the gap without."], "structure": {"cell": {"a": 13.633, "b": 4.193, "c": 9.287, "beta": 114.07}, "sites": [["Na", "2a", 0, 0, 0], ["Sn", "4i", 0.1911, 0, 0.7293], ["I", "2d", 0, 0.5, 0.5], ["Br", "4i", 0.1753, 0, 0.3144], ["Br", "4i", 0.3701, 0, 0.0533]], "relaxed_in": "r²SCAN+rVV10", "starting_structure": "a calculated one from the Alexandria database"}, "values": {"mean_charges_e": {"Na": 0.87, "Sn": 1.16, "I": -0.54, "Br": -0.66}, "charges_of_unlike_sites_e": {"Br1": -0.63, "Br2": -0.7}, "mean_basin_volumes_Å3": {"Na": 9.4, "Sn": 23.6, "I": 43.2, "Br": 35.6}}, "ground_state": {"method": "r²SCAN+rVV10", "program": "our DFT code", "energy_above_hull_meV_per_atom": 30, "magnetic_order": "none"}, "run_times": {"this_property": ["Our DFT code, r²SCAN+rVV10 single point with Bader charges (8 atoms, 189 k-points): 28 s on 4 vCPUs (Intel Xeon)."]}}